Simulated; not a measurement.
{"formula": "RbAu2Pb2", "space_group": "C2/m", "property": "plasma frequency and Fermi velocity", "method": {"name": "r²SCAN", "program": "The DFT code and BoltzTraP2 26.3.1", "known_error": "In our tests on 28 metals, its plasma frequencies missed the measured ones by 13% in the median and were mostly too high, most of all in the magnets Fe and FeSn, at 1.7 and 2.6 times the measured."}, "notes": ["BoltzTraP2 interpolated the bands from 1020 irreducible k-points. The sums over the Fermi surface are at 300 K, without spin–orbit coupling. The plasma frequency is Drude's, unscreened. All electrons are taken to have one mean free path λ, which isn't calculated. Correlations that make electrons heavier are left out."], "structure": {"cell": {"a": 12.424, "b": 4.755, "c": 5.486, "beta": 107.54}, "sites": [["Rb", "2a", 0, 0, 0], ["Au", "4i", 0.2535, 0, 0.8564], ["Pb", "4i", 0.3421, 0, 0.4243]], "relaxed_in": "r²SCAN", "starting_structure": "a calculated one from the Open Quantum Materials Database"}, "values": {"plasma_frequency_eV": 3.63, "rms_fermi_velocity_1e5_m_per_s": 6.92, "resistivity_times_mean_free_path_1e-16_ohm_m2": 27.7, "lowest_plasma_frequency_eV": 2.0, "highest_plasma_frequency_eV": 4.32, "resistivity_times_mean_free_path_along_best_axis_1e-16_ohm_m2": 19.9, "resistivity_times_mean_free_path_along_worst_axis_1e-16_ohm_m2": 70.7}, "ground_state": {"method": "r²SCAN", "program": "dft", "energy_above_hull_meV_per_atom": 0, "magnetic_order": "none"}, "notes_on_the_results": {"notes": ["The plasma frequency is 4.32 eV along b, 4.10 along c and 2.00 normal to the bc plane, with a root mean square of 3.63. On their own k-mesh, these sums have 0.33 states per eV and atom at the Fermi level.", "The resistivity times λ is 19.9 × 10⁻¹⁶ Ω m² along b, 22.7 along c and 70.7 normal to the bc plane, with a harmonic mean of 27.7."]}, "run_times": {"this_property": ["r²SCAN single point with band energies (5 atoms, 315 k-points, bands at 139 k-points): 8 s on 4 vCPUs (AMD EPYC).", "r²SCAN single point with band energies, 4 runs (5 atoms, 315 k-points): from 5 s (bands at 368 k-points) to 28 s (bands at 320 k-points) on 16 vCPUs, summing to 48 s.", "BoltzTraP2, band interpolation and Boltzmann transport, 3 runs (5 atoms, 3 bands): from 4 s (139 irreducible k-points) to 8 s (1,020 irreducible k-points) on 4 vCPUs, summing to 17 s.", "Together these used 14 vCPU-minutes."]}}